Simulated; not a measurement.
{"formula": "MnS", "space_group": "F-43m", "property": "orbital make-up of the electronic states", "method": {"name": "r²SCAN, with Löwdin's projections of the states", "program": "our DFT code", "known_error": "In our tests on 61 crystals, our DFT code and VASP agreed within 0.05 eV on a centre and 1 point on a share nine times in ten, but another choice of orbitals often changes a share by 10 to 60% of itself, and typically moves a centre by 0.1 eV, or by 0.3 for an early metal's d and 0.7 for a metal's p."}, "notes": ["Our DFT code projects the states on free atoms' orbitals, made orthogonal by Löwdin's method, and our own script averages over energy, so counts and shares are approximate.", "A shell's centre is the mean energy of the middle 80% of its filled states, over all its element's atoms, and its marks are the means around their 10% and 90% points. Its count includes its share of the bonds, so a formally empty shell has one too.", "Energies are from the valence-band top, and states are counted down to −12 eV, or −17 for S 3p. A shell may have gaps between its marks, so its centre is a mean and needn't be a level. Weight in a distant band can pull a mark far out, and the centre too.", "The shares of the highest filled and the lowest empty state are means over any states that are degenerate with them. Those within 0.3 eV can differ, since a flatter band nearby can outweigh that state.", "The rest of the states lies in shells that aren't named, such as most elements' outer s, or in no orbital, as between the atoms. Most metals' empty p shells aren't projected on, so their neighbours' counts and shares take in part of that weight.", "The remaining notes are on the crystal's structure and ground state.", "r²SCAN can choose the wrong magnetic order, or give one to a crystal that really has none."], "caution": "The crystal's structure or ground state is in some doubt; see the notes after the results.", "values": {"filled_shells": {"Mn 3d": {"electrons_per_atom": 5.3, "centre_eV": -2.24, "lower_mark_eV": -3.9, "upper_mark_eV": -0.5}, "S 3p": {"electrons_per_atom": 5.1, "centre_eV": -2.89, "lower_mark_eV": -4.4, "upper_mark_eV": -0.5}}, "shares_within_0.3_eV_of_the_valence_band_top_percent": {"Mn 3d": 48, "S 3p": 48, "the rest": 4}, "shares_within_0.3_eV_of_the_conduction_band_bottom_percent": {"Mn 3d": 75, "S 3p": 2, "the rest": 24}, "shares_of_the_highest_filled_state_percent": {"S 3p": 50, "Mn 3d": 47, "the rest": 3}, "shares_of_the_lowest_empty_state_percent": {"Mn 3d": 71, "S 3p": 1, "the rest": 28}}, "structure": {"cell": {"a": 5.541}, "sites": [["Mn", "4a", 0, 0, 0], ["S", "4c", 0.25, 0.25, 0.25]], "relaxed_in": "r²SCAN", "starting_structure": "a measured one from the Crystallography Open Database"}, "ground_state": {"method": "r²SCAN", "program": "our DFT code", "energy_above_hull_meV_per_atom": 0, "magnetic_order": "antiferromagnetic"}, "notes_on_the_results": {"notes": ["The remaining notes are on the crystal's structure and ground state.", "In its magnetic order, a distortion strains the crystal by up to 0.5%, which is averaged out in the structure that is given.", "Without a U, the gap in r²SCAN of a compound with moments on an open d shell can be several times too narrow."]}, "run_times": {"this_property": ["Our DFT code, r²SCAN single point with density of states (8 atoms, 5×5×5 k-mesh, 11×11×11 k-mesh for the density of states, spin-polarised): 14 s on 16 vCPUs (AMD EPYC)."]}}